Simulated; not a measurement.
{"formula": "MgRuSn", "space_group": "P4/nmm", "property": "Mössbauer parameters", "of": {"nucleus": "119Sn"}, "method": {"name": "r²SCAN", "program": "dft", "known_error": "In our tests its isomer shifts missed 27 measured ones by 0.12 mm/s on average, and its splittings were typically a quarter off, and too large for tin(II)."}, "notes": ["The parameters are for atoms at rest. Velocities are for the γ ray of 23.87 keV. The splitting has the sign of eQVzz, for the excited level's tabulated quadrupole moment Q of −132 mb (Stone, IAEA, INDC(NDS)-0833, 2021).", "The isomer shift is against CaSnO₃ or SnO₂, from the density at the nucleus by a straight line that is fitted to the measured shifts of 27 sites. How well it ranks similar crystals hasn't been tested.", "Spin–orbit coupling is left out, which can move the gradients at and beside Sn. In our tests it moved some heavy elements' by next to nothing, and Bi's in Bi₂Se₃ by over half."], "values": {"sites": {"Sn": {"isomer_shift_mm_per_s": 1.73, "quadrupole_splitting_mm_per_s": 0.27, "Vzz_1e21_V_per_m2": -3.22, "asymmetry": 0, "Vzz_axis": "along c"}}}, "structure": {"origin_choice": 2, "cell": {"a": 4.362, "c": 6.27}, "sites": [["Mg", "2c", 0.25, 0.25, 0.2772], ["Ru", "2a", 0.75, 0.25, 0], ["Sn", "2c", 0.25, 0.25, 0.7553]], "relaxed_in": "r²SCAN", "starting_structure": "a calculated one from the Open Quantum Materials Database"}, "ground_state": {"method": "r²SCAN", "program": "dft", "energy_above_hull_meV_per_atom": 0, "magnetic_order": "none"}, "notes_on_the_results": {"notes": ["By Löwdin's projections, Sn's valence shell holds 1.54 s and 3.20 p electrons, of which the p orbital along the axis of Vzz holds 1.13 electrons, and the two across it 1.03 each on average. These counts move charge from anions to cations, so they compare only between sites with like neighbours, and to about 0.03 electron. In our tests an imbalance of under 0.2 electron followed the gradient poorly. In a few test crystals an s electron was worth about +3.6 mm/s of shift, and a p electron −0.4."]}, "run_times": {"this_property": ["r²SCAN single point with electric field gradients (6 atoms, 3,380 k-points): 9 s on 16 vCPUs (AMD EPYC).", "r²SCAN single point with electric field gradients (6 atoms, 1,536 k-points): 18 s on 4 vCPUs (AMD EPYC).", "r²SCAN single point (6 atoms, 720 k-points): 13 s on 4 vCPUs (AMD EPYC).", "Together these used 4.5 vCPU-minutes."]}}